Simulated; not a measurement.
{"formula": "AgCuIn2Te4", "space_group": "I-4", "property": "band gap under pressure", "method": {"name": "r²SCAN+rVV10, from cells of slightly less and more volume with the shape and atoms relaxed, at 0 K", "program": "dft", "known_error": "In our tests of r²SCAN on nine mostly stiff crystals without moments, the gap's dE/d ln V was on average 1.0 eV from the measured one and its dE/dP 7 meV per GPa, though a soft crystal's error per GPa can be many times that."}, "notes": ["The remaining notes are on the crystal's structure and ground state.", "The ground state's two gaps alone don't show whether spin–orbit coupling has inverted the bands.", "r²SCAN+rVV10 puts Cu's and Ag's filled d levels too high, so such a compound's gap is typically 0.6 to 1.1 eV too narrow, and can close.", "With spin–orbit coupling a gap in r²SCAN+rVV10 is usually too narrow, unless the bands are inverted, so it needn't be nearer the real one than the gap without."], "caution": "Some of these results are doubtful; see the notes after them.", "structure": {"cell": {"a": 6.317, "c": 12.662}, "sites": [["Ag", "2a", 0, 0, 0], ["Cu", "2c", 0, 0.5, 0.25], ["In", "2b", 0, 0, 0.5], ["In", "2d", 0, 0.5, 0.75], ["Te", "8g", 0.2303, 0.2637, 0.1309]], "relaxed_in": "r²SCAN+rVV10", "starting_structure": "a calculated one from the Materials Project"}, "values": {"gap_slope_with_pressure_meV_per_GPa": 62.7, "gap_slope_with_log_volume_eV": -3.03, "least_direct_gap_slope_with_log_volume_eV": -3.03, "hydrostatic_bulk_modulus_GPa": 48.3}, "ground_state": {"method": "r²SCAN+rVV10", "program": "dft", "energy_above_hull_meV_per_atom": 3, "band_gap_eV": 0.46, "band_gap_with_spin_orbit_eV": 0.27, "magnetic_order": "none"}, "notes_on_the_results": {"notes": ["With 2% less and more volume (steps of 0.02 in ln V), and the shape and atoms relaxed, the pressure changes by +1.01 and −0.92 GPa, which is a bulk modulus of 48.3 GPa. Each 1% of volume changes a by 0.34% and c by 0.32%.", "The r²SCAN+rVV10 gap changes by +61 meV when squeezed and by −61 meV when stretched, so dE/d ln V is −3.03 eV and dE/dP is 62.7 meV per GPa.", "The gap stays direct, so the least direct gap has nearly the same slope.", "Spin–orbit coupling may invert the bands, and these values, which leave it out, could then be far off."]}, "run_times": {"this_property": ["r²SCAN+rVV10 relaxation in a fixed cell, 5 runs (8 atoms, 144 k-points): from 30 s (1 step) to 98 s (3 steps) on 16 vCPUs, summing to 4.1 min.", "r²SCAN+rVV10 single point with band energies, 3 runs (8 atoms, 5×5×5 k-mesh, bands at 37 k-points): 39 to 52 s each on 4 vCPUs, summing to 2.2 min.", "Together these used 74 vCPU-minutes."]}}